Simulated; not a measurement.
{"formula": "Sr2ZnGa", "space_group": "P2_1/m", "property": "electric field gradients and quadrupole couplings", "method": {"name": "r²SCAN", "program": "dft", "known_error": "In our tests on 74 crystals, 83 quadrupole couplings of various elements lay typically 10% from the measured ones, and within 25% four times in five, though small ones can be far off."}, "notes": ["The gradients are for atoms at rest. Vzz is the tensor's principal value of largest size. A coupling is the size of eQVzz/h, for the isotope's tabulated quadrupole moment Q (Stone, IAEA, INDC(NDS)-0833, 2021). A site's number counts its element's sites in the structure's order."], "caution": "Some of these results are doubtful; see the notes after them.", "values": {"sites": {"Sr1": {"Vzz_1e21_V_per_m2": 2.97, "asymmetry": 0.23, "isotope": "87Sr", "quadrupole_coupling_size_MHz": 21.9, "highest_NQR_line_MHz": 3.63}, "Sr2": {"Vzz_1e21_V_per_m2": 1.39, "asymmetry": 0.78, "isotope": "87Sr", "quadrupole_coupling_size_MHz": 10.3, "highest_NQR_line_MHz": 1.62}, "Zn": {"Vzz_1e21_V_per_m2": -7.77, "asymmetry": 0.96, "isotope": "67Zn", "quadrupole_coupling_size_MHz": 22.9, "highest_NQR_line_MHz": 6.1}, "Ga": {"Vzz_1e21_V_per_m2": 4.04, "asymmetry": 0.98, "isotope": "69Ga", "quadrupole_coupling_size_MHz": 16.7, "highest_NQR_line_MHz": 9.6}}}, "structure": {"cell": {"a": 6.244, "b": 4.601, "c": 9.087, "beta": 107.91}, "sites": [["Sr", "2e", 0.2136, 0.25, 0.4315], ["Sr", "2e", 0.7156, 0.25, 0.9257], ["Zn", "2e", 0.6768, 0.25, 0.2734], ["Ga", "2e", 0.1611, 0.25, 0.7811]], "relaxed_in": "r²SCAN", "starting_structure": "a calculated one from the Alexandria database"}, "ground_state": {"method": "r²SCAN", "program": "dft", "energy_above_hull_meV_per_atom": 19, "magnetic_order": "none"}, "notes_on_the_results": {"notes": ["By Löwdin's projections, Ga's p orbital along the axis of Vzz holds 0.90 electrons, and the two across it 1.01 each on average. These counts move charge from anions to cations, so they compare only between sites with like neighbours, and to about 0.03 electron. In our tests an imbalance of under 0.2 electron followed the gradient poorly.", "At Sr1, Sr2 and Zn, a coarser mesh of k-points may change the gradient by up to a quarter, or by 0.04 × 10²¹ V/m² where it is small.", "Where the asymmetry is near 1, Vzz's sign and axis say little.", "The remaining notes are on the crystal's structure and ground state.", "Learned potentials relaxed some other structures of this formula and put them higher, and DFT didn't calculate them, so one may still be lower."]}, "run_times": {"this_property": ["r²SCAN single point with electric field gradients, 2 runs (8 atoms): 19 s (756 k-points) and 37 s (1,584 k-points) on 16 vCPUs (AMD EPYC).", "r²SCAN single point (8 atoms, 378 k-points): 15 s on 16 vCPUs (AMD EPYC).", "Together these used 19 vCPU-minutes."]}}